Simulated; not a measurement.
{"formula": "PbSe", "space_group": "Fm-3m", "property": "barrier to an ion's migration", "of": {"ion": "Pb", "charge": 2, "mechanism": "vacancy", "path": "the easiest"}, "method": {"name": "r²SCAN+rVV10 in a supercell, on paths from nudged elastic bands in the learned potential PET-MAD", "program": "The DFT code, with UPET 0.3.1 and ASE 3.30 for the paths", "known_error": "For doubly charged ions in crystals without moments we have compared only four barriers with measurements, which plain r²SCAN missed by 0.1 to 0.3 eV, three of them too low."}, "notes": ["The barrier is the least energy, above the lowest form of one isolated vacancy, at which the hops that were found join into an endless path. The energy to make the vacancy, its binding to other defects, and zero-point motion are left out.", "The supercell has 54 atoms and repeats every 13.0 Å, with the crystal's lattice held. The vacancy is made by removing Pb²⁺, against a uniform background charge, so no polaron goes with it.", "The potential's own values and the size corrections come from structures that the learned potential PET-MAD relaxed and DFT didn't. The potential was trained on r²SCAN, and has no notion of charge.", "Each energy has its own size correction, for the strain between the defect and its periodic copies, which the potential finds in a cell of 324 atoms. By a sum over point charges, the charge's interaction with its copies makes the barrier too high by about 0.6 eV divided by the static permittivity, which wasn't calculated.", "Fixed settings of the search for hops, unless a run says otherwise: BFGS relaxes the defect's forms to 0.015 eV/Å or for 150 steps, whichever comes first. A band starts with 5 to 9 images between its ends, and has springs of 1 eV/Å² and the improved tangent. FIRE moves it to 0.3 eV/Å or for 25 steps, and then, with its top image climbing and looser limits for the others, to 0.04 eV/Å or for 80 steps. A band that passes a resting place is split there. A top image that hasn't settled is then moved on its own, by BFGS. A hop is given up if its ends relax to other places, if over 0.12 eV/Å is left on its top image, or if an atom jumps over 2.2 Å between images. In a larger cell BFGS relaxes each form and saddle to 0.01 eV/Å or for 110 steps, with a saddle kept from moving along its band. Any band still running 120 minutes into the search is stopped, and so is any relaxation at 180 minutes.", "Fixed settings of DFT's correction of a hop: it takes up to 10 quasi-Newton steps, which start from the potential's force constants and move no atom over 0.2 Å. They end once the next is predicted to change the energy by under 0.02 eV, or 0.06 after the last that is allowed, and that change is added. A saddle whose first forces reach 0.15 eV/Å (rms) is also tested by a step off it.", "The values leave out spin–orbit coupling.", "The remaining notes are on the crystal's structure and ground state.", "Without spin–orbit coupling, the gap in r²SCAN+rVV10 of a compound of Pb, Bi or Po can be far wider than the real one, as it is in PbTe and Bi₂Te₃.", "With spin–orbit coupling a gap in r²SCAN+rVV10 is usually too narrow, so it needn't be nearer the real one than the gap without."], "caution": "Some of these results are doubtful; see the notes after them.", "structure": {"cell": {"a": 6.14}, "sites": [["Pb", "4a", 0, 0, 0], ["Se", "4b", 0.5, 0.5, 0.5]], "relaxed_in": "r²SCAN+rVV10", "starting_structure": "a measured one from the Crystallography Open Database"}, "values": {"barrier_eV": 1.74, "path_crosses_the_crystal": "in all three directions", "hops_calculated_in_DFT": [{"between": "two Pb sites", "length_Å": 4.34, "direction": "along ⟨110⟩", "saddle_above_the_lowest_form_eV": 1.74}], "neighbours_of_the_moving_ion": {"at_the_limiting_saddle": "4 Se at 2.78 to 3.03 Å and 2 Pb at 3.36 Å", "nearest_other_atom_there": "Se at 4.48 Å", "nearest_Se_there_had_they_not_moved": "2.34 to 3.10 Å", "nearest_Se_when_it_is_on_its_lattice_site": "6 at 3.07 Å"}, "size_correction_in_the_barrier_eV": -0.02, "by_the_learned_potential_alone": {"barrier_eV": 1.39, "energies_along_the_limiting_hop_without_size_correction_eV": [0.0, 0.16, 0.57, 1.13, 1.4, 1.42, 1.4, 1.17, 0.6, 0.16, 0.0], "limiting_hop_bows_by_Å": 0.8}}, "ground_state": {"method": "r²SCAN+rVV10", "program": "dft", "energy_above_hull_meV_per_atom": 0, "magnetic_order": "none"}, "notes_on_the_results": {"notes": ["On the potential's vacancy and saddle, r²SCAN+rVV10 found forces of 0.08 eV/Å (rms). Relaxing them in r²SCAN+rVV10 moved atoms by up to 0.08 Å. That took 1 step for the vacancy and 1 step for the saddle.", "To the potential this lattice is squeezed, with a mean pressure of 1.1 GPa, which can shift its own values.", "In the supercell the potential has 1.42 eV for the saddle that limits its own easiest path, and on the same structures, with no atom moved, a second potential, PET-OMat, has 1.36 eV.", "The search follows a limited number of forms and hops, and can miss a lower path. Of 2 candidate hops, 1 was followed to a saddle.", "The remaining notes are on the crystal's structure and ground state.", "An estimate puts this formula's other structure higher. It rests on a stored DFT result in the DFT code's r²SCAN+rVV10."]}, "run_times": {"this_property": ["The learned potential PET-MAD, relaxations and nudged elastic bands for a vacancy's hops (53 atoms, at least 1 path, minima and saddles relaxed again with 323 atoms): 75 s on 16 vCPUs (AMD EPYC).", "The learned potential PET-MAD, finite-difference Hessian to precondition DFT's steps, 2 runs (53 atoms): 28 to 36 s each on 4 vCPUs.", "r²SCAN+rVV10 single point, 2 runs (53 atoms, 4 k-points, charged cell): 94 s to 2.8 min each on 4 vCPUs.", "r²SCAN+rVV10 single point, 2 runs (53 atoms, 4 k-points, charged cell): 42 to 69 s each on 16 vCPUs.", "Together these used 71 vCPU-minutes."]}}